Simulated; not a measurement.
{"formula": "Ti4Ru3Pd", "space_group": "Pmmm", "property": "orbital make-up of the electronic states", "method": {"name": "r²SCAN, with Löwdin's projections of the states", "program": "our DFT code", "known_error": "In our tests on 61 crystals, our DFT code and VASP agreed within 0.05 eV on a centre and 1 point on a share nine times in ten, but another choice of orbitals often changes a share by 10 to 60% of itself, and typically moves a centre by 0.1 eV, or by 0.3 for an early metal's d and 0.7 for a metal's p."}, "notes": ["Our DFT code projects the states on free atoms' orbitals, made orthogonal by Löwdin's method, and our own script averages over energy, so counts and shares are approximate.", "A shell's centre is the mean energy of the middle 80% of its filled states, over all its element's atoms, and its marks are the means around their 10% and 90% points. Its count includes its share of the bonds, so a formally empty shell has one too.", "Energies are from the Fermi level, and states are counted down to −12 eV, or −17 for Ti 3d. A shell may have gaps between its marks, so its centre is a mean and needn't be a level. Weight in a distant band can pull a mark far out, and the centre too.", "Densities of states are of both spins, and are converged to about 5%, except beside narrow peaks and in dips. Those at the Fermi level are averaged over about 0.1 eV, so beside a steep edge they take in its tail.", "The rest of the states lies in shells that aren't named, such as most elements' outer s, or in no orbital, as between the atoms. Most metals' empty p shells aren't projected on, so their neighbours' counts and shares take in part of that weight."], "caution": "The crystal's structure or ground state is in some doubt; see the notes after the results.", "structure": {"cell": {"a": 3.092, "b": 4.372, "c": 8.695}, "sites": [["Ti", "1a", 0, 0, 0], ["Ti", "1c", 0, 0, 0.5], ["Ti", "2r", 0, 0.5, 0.2425], ["Ru", "1f", 0.5, 0.5, 0], ["Ru", "2s", 0.5, 0, 0.2503], ["Pd", "1h", 0.5, 0.5, 0.5]], "relaxed_in": "r²SCAN", "starting_structure": "a calculated one from the Alexandria database"}, "values": {"filled_shells": {"Ti 3d": {"electrons_per_atom": 2.8, "centre_eV": -2.75, "lower_mark_eV": -4.8, "upper_mark_eV": -0.5}, "Ru 4d": {"electrons_per_atom": 7.4, "centre_eV": -3.15, "lower_mark_eV": -4.7, "upper_mark_eV": -1.7}, "Pd 4d": {"electrons_per_atom": 9.2, "centre_eV": -4.39, "lower_mark_eV": -5.4, "upper_mark_eV": -2.5}}, "states_at_the_fermi_level_per_eV_per_atom": 0.77, "mean_states_per_eV_per_atom_in_ranges_from_the_fermi_level": {"−1.5 to 0 eV": 0.43, "−0.3 to 0 eV": 0.61, "0 to 0.3 eV": 0.83, "0 to 1.5 eV": 1.54}, "shares_at_the_fermi_level_percent": {"Ti 3d": 62, "Ru 4d": 16, "Pd 4d": 12, "the rest": 11}, "states_at_the_fermi_level_per_eV_per_atom_of_its_element": {"Ti 3d": 0.95, "Ru 4d": 0.32, "Pd 4d": 0.73}}, "ground_state": {"method": "r²SCAN", "program": "our DFT code", "energy_above_hull_meV_per_atom": 54, "magnetic_order": "antiferromagnetic", "kind_of_order_is_decided_in_this_method": false}, "notes_on_the_results": {"notes": ["Within 1.5 eV of the Fermi level the density of states, per eV and atom and averaged over about 0.1 eV, is highest (2.38) at +1.00 eV. Within 1.5 eV of the Fermi level it is lowest (0.27) at −0.75 eV.", "The remaining notes are on the crystal's structure and ground state.", "The magnetic order is undecided, since the lowest states are too close to rank with confidence. DFT often gives a metal weak moments that the real one lacks, so this one's may not be real."]}, "run_times": {"this_property": ["Our DFT code, r²SCAN single point with density of states (16 atoms, 264 k-points, 1,260-point k-mesh for the density of states, spin-polarised): 90 s on 16 vCPUs (AMD EPYC)."]}}